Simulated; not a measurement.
{"formula": "Sn5Te6", "space_group": "C2/m", "property": "electric field gradients and quadrupole couplings", "method": {"name": "r²SCAN+rVV10", "program": "dft", "known_error": "In our tests on 74 crystals, 83 quadrupole couplings of various elements lay typically 10% from the measured ones, and within 25% four times in five, though small ones can be far off."}, "notes": ["The gradients are for atoms at rest. Vzz is the tensor's principal value of largest size. A site's number counts its element's sites in the structure's order.", "Spin–orbit coupling is left out, which can move the gradients at and beside Sn and Te. In our tests it moved some heavy elements' by next to nothing, and Bi's in Bi₂Se₃ by over half."], "caution": "Some of these results are doubtful; see the notes after them.", "structure": {"cell": {"a": 7.529, "b": 13.087, "c": 7.614, "beta": 109.47}, "sites": [["Sn", "2a", 0, 0, 0], ["Sn", "4g", 0, 0.3253, 0], ["Sn", "4h", 0, 0.1609, 0.5], ["Te", "4i", 0.2528, 0, 0.7511], ["Te", "8j", 0.2454, 0.3352, 0.7455]], "relaxed_in": "r²SCAN+rVV10", "starting_structure": "a calculated one from the Alexandria database"}, "values": {"sites": {"Sn1": {"Vzz_1e21_V_per_m2": 1.74, "asymmetry": 0.76, "Vzz_axis": "at 44° to its shortest bond (to Te)"}, "Sn2": {"Vzz_1e21_V_per_m2": 0.92, "asymmetry": 0.18, "Vzz_axis": "at 78° to its shortest bond (to Te)"}, "Sn3": {"Vzz_1e21_V_per_m2": 1.13, "asymmetry": 0.61, "Vzz_axis": "at 70° to its shortest bond (to Te)"}, "Te1": {"Vzz_1e21_V_per_m2": -14.5, "asymmetry": 0.27}, "Te2": {"Vzz_1e21_V_per_m2": -13.3, "asymmetry": 0.21}}}, "ground_state": {"method": "r²SCAN+rVV10", "program": "dft", "energy_above_hull_meV_per_atom": 14, "magnetic_order": "none"}, "notes_on_the_results": {"notes": ["At Sn1, a coarser mesh of k-points changes the gradient by 6%.", "At Sn2, a coarser mesh of k-points changes the gradient by 8%.", "At Sn3, a coarser mesh of k-points changes the gradient by 9%.", "By Löwdin's projections, Sn1's p orbital along the axis of Vzz holds 0.68 electrons, and the two across it 0.69 each on average; Sn2's p orbital along the axis of Vzz holds 0.68 electrons, and the two across it 0.69 each on average; Sn3's p orbital along the axis of Vzz holds 0.69 electrons, and the two across it 0.69 each on average. These counts move charge from anions to cations, so they compare only between sites with like neighbours, and to about 0.03 electron. In our tests an imbalance of under 0.2 electron followed the gradient poorly.", "At Te1 and Te2, a coarser mesh of k-points may change the gradient by up to a quarter, or by 0.04 × 10²¹ V/m² where it is small."]}, "run_times": {"this_property": ["r²SCAN+rVV10 single point with electric field gradients, 2 runs (11 atoms): 17 s (294 k-points) and 34 s (576 k-points) on 16 vCPUs (AMD EPYC).", "r²SCAN+rVV10 single point (11 atoms, 294 k-points): 28 s on 16 vCPUs (AMD EPYC).", "Together these used 21 vCPU-minutes."]}}